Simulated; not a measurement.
{"title": "Selective deposition: a molecule's loss from a full layer of benzotriazole on amorphous Si₃N₄ with 4.3 NH₂ and 4.3 NH per nm², by heat", "notation": "A star marks what is bound to the surface. Where an atom or a bond is called the face's, it may be the layer's.", "scope": "Only a few sorts of loss were searched, and “the by-product” is whatever leaves the layer. The molecule's going back as it came isn't among them. A step that takes a proton of the face's was tried only for a molecule with one nearby. What leaves may be another tautomer than the inhibitor's.", "series": [{"series": "Selective deposition: a molecule's loss from a layer of benzotriazole on each surface, by heat", "what_changes": "the surface"}, {"series": "Selective deposition: a molecule's loss from a layer of each inhibitor on amorphous Si₃N₄ with 4.3 NH₂ and 4.3 NH per nm², by heat", "what_changes": "the inhibitor"}], "method": {"slab": "The slab was cut from a glass that learned NEP potentials quenched from the melt, and that r²SCAN+rVV10 relaxed to zero stress. Its lower part is held, and the cut bonds there are capped with H. The learned PET-MAD-S 1.6 annealed both the glass and the slab's top, and r²SCAN+rVV10 then chose among several forms. It carries a layer of C₆H₄N₃ from benzotriazole, held by N–Si bonds, in place of some of the face's NH₂ (benzotriazole + NH₂* → C₆H₄N₃* + NH₃), with 4 in the cell, or 3.4 per nm². Learned potentials proposed that packing, and it's full by our own criterion. For each sort of loss up to three molecules were tried, from the half that the potential finds better held (or the nearest pairs, for a disulfide), and the easiest is given. A weaker one may go sooner, and the last ones later. For this record DFT relaxed all but the 39 held atoms of the slab's 145 (Si₃₁C₂₄H₃₆N₅₄), in a periodic cell of 10.73 by 10.87 Å at 87° (1.16 nm²) that is 30 Å high.", "dft": "Plane-wave PAW DFT, with a cutoff of 510 eV (around which the plane waves fade out), the Γ point alone, Gaussian smearing of 0.01 eV and a dipole correction. Each gas is one molecule in a box, at the same cutoff. Structures were converged on r²SCAN+rVV10's own forces, to 0.03 eV/Å unless a doubt says otherwise, by our optimiser, in which a learned potential only chooses the next point. Each energy is then a single point with a search for lower electronic states, magnetic ones included. The values in HSE06-D3(BJ), optB88-vdW, rev-vdW-DF2 and ωB97M-V are such single points on r²SCAN+rVV10's structures, and not those methods' own minima or saddles.", "search_for_reactions": "The sorts of reaction were chosen by rule, from the molecule's groups and the face's sites. Each was searched with the potential PET-MAD (PET-MAD-S 1.6, learned from r²SCAN without spin), with D3(BJ) added, from many conformers at a few sites of each kind, by climbing from half-made bonds and by driving them. DFT followed the likeliest paths of the likeliest sorts, going by their tops and by how firmly their products are held. A product is its own path's, and a lower one may lie at another site. A saddle has a negative curvature in DFT, and was followed down on both sides. No barrier was searched for between the layer and a path's own start. A lower path, or another reaction altogether, may exist.", "warnings": "The optimiser's points go through the program's interface for dynamics, which can warn of a trajectory's energy whenever the search jumps to an unrelated structure. A real change of electronic state at a given structure shows against its single point, and is then listed as a doubt.", "states": "All of these are r²SCAN+rVV10's, unless a key names another method. An atom's number is its place in the cell, and a bonded neighbour is any atom within about 1.3 times the sum of the covalent radii, which at a saddle can be a mere contact. Energies count from the surface before the step, with any arriving gas far away. An imaginary wavenumber is from DFT's curvature along a direction that the optimiser's model gave, so its size is a lower limit. A slab's gap and edges are those of the whole thin slab at its k-points, surface states and underside included, so they aren't the material's own. Where a molecule has no bound empty level, its LUMO is a state of its box. The dipole is the whole cell's, and is positive where its positive end is on top. Lists of vibrations hold the other atoms still, and so can give a smaller imaginary one. Positions are those of the molecule and the atoms that hold it, with the vacuum along +z."}, "known_errors": ["This method's transition states missed our check against measurements: r²SCAN+rVV10 put 18 of 19, mostly of small molecules on silicon and metals, lower against the gas than experiments do, and was off by 0.38 eV on average (76% of their mean size, or 3.7 decades in a rate at 250 °C), and rev-vdW-DF2 by 0.30 eV (59%). A second check judged r²SCAN+rVV10's mean errors by pass marks that we fixed beforehand. Its measurements are mostly of small molecules, and its desorptions mostly of weakly bound ones, near 200 K. The 55 free-energy barriers to desorption from metals were 22% off, mostly too high, which passes, but is no better than guessing one value for all (rev-vdW-DF2 was 30% off, mostly too low, and misses). Without Au and Ag r²SCAN+rVV10's error is 32%, which would miss. The 31 on bare oxides and graphite were 18% off, which passes (rev-vdW-DF2 was 29% off, and misses). The 20 prefactors of desorption were 1.5 decades off, mostly too high, which only just passes, but is no better than guessing one value for all. The 16 free-energy barriers to a first reaction on metals were 26% off, mostly too low, which misses (rev-vdW-DF2 was 26% off, mostly too low, and misses). The 14 free-energy barriers to a layer's decomposition on metals were 51% off, mostly too high, which misses, and is no better than guessing one value for all (rev-vdW-DF2 was 50% off, and misses). The worst was four times too high, in a perfect layer that left its fragments no free site, and 3 more layers gave no value. The 10 chances that a precursor reacts at a collision were 4.2 decades off, too high in 8, which misses, and is no better than guessing one value for all (rev-vdW-DF2 was 4.0 decades off, too high in 8, and misses). About half of those references are our estimates from the dose that saturates a face, whereas the calculation is for its best site. The 12 chances that H₂ or CH₄ reacts at a collision with a metal were 1.6 decades off, too high in 12, which passes (rev-vdW-DF2 was 1.0 decades off, too high in 10, and passes). The 43 full layers' densities were 27% off, which misses. On metals the outcome was right for 42 of 43 molecules that react on heating, and 18 of 27 that leave whole, which misses. Another 5 of its slowest cases hadn't ended. No rate was checked for a precursor of Mo, Ru or Hf, on a native oxide, or for any precursor on a layer.", "Outside the rates, energies are electronic ones, extrapolated to no smearing, with no zero-point, thermal or entropy terms and no spin–orbit coupling. They hold for this slab and coverage, and the slab's size wasn't varied for this case.", "The layer is one small, perfect patch, and its neighbours' rearranging adds noise to every energy. A molecule beside a gap, a step or an earlier loss may go much sooner. One that has made further bonds to the face or to its neighbours, which this layer leaves out, may go much later.", "These are calculated steps on ideal slabs, and no forecast of whether or where a film grows, even where the methods agree. A rule that we built on such steps called 22 of 50 published cases of selective deposition rightly (44%), where always saying “no selectivity” gets 25.", "The Si₃N₄ slab isn't in its lowest form. The values here count from the slab as it was prepared, unless they say otherwise."], "doubts": ["This is one patch of 1.2 nm² of one glass, whose sites differ from each other and from other patches'. Its top has tetrahedra that share an edge, which may be unusually reactive.", "Some of these results are doubtful; see the notes after them."], "reactions": [{"sort": "leaving with a proton of the face's", "equation": "C₆H₄N₃* + H* → benzotriazole", "reacting_bonds": {"where_the_path's_search_began": "with the proton of an NH bonded to two Si, for the first molecule that was tried", "bonds_to_form": ["H89–N112"], "bonds_to_break": ["N65–H89", "N112–Si64"]}, "outcome": "Two saddles were found on the path. The path's end lies 0.11 eV above saddle 2, so the whole step needs more than its barrier.", "doubts": ["Some of these results are doubtful; see the notes after them."], "values": [{"quantity": "energy of the highest saddle, from the surface before it", "eV": {"r²SCAN+rVV10": 3.16, "HSE06-D3(BJ)": 3.22, "optB88-vdW": 2.95, "rev-vdW-DF2": 2.97, "ωB97M-V": 3.17}, "agreement": "The slab's 5 methods with dispersion agree on the sign, and span 0.27 eV, or 9% of r²SCAN+rVV10's value."}, {"quantity": "largest rise to a saddle on the path itself, between the two states that give it in r²SCAN+rVV10", "definition": "The energy of saddle 2 less that of intermediate 1. It's the path's largest rise from a minimum to a later saddle.", "eV": {"r²SCAN+rVV10": 3.33, "HSE06-D3(BJ)": 3.44, "optB88-vdW": 3.11, "rev-vdW-DF2": 3.11, "ωB97M-V": 3.41}, "agreement": "The slab's 5 methods with dispersion span 0.33 eV, or 10% of r²SCAN+rVV10's value."}, {"quantity": "reaction energy with all the products on the surface, from the surface before it"}, {"quantity": "reaction energy with the by-product in the gas, from the surface before it"}, {"quantity": "desorption energy of the by-product, which includes the surface's relaxation afterwards, with no barrier searched for", "eV": {"HSE06-D3(BJ)": 0.51, "optB88-vdW": 0.54, "rev-vdW-DF2": 0.42, "ωB97M-V": 0.53}}], "notes": ["Where two minima follow each other on the path, the saddle between them wasn't located. They can differ in conformation or in bonding."], "states": [{"state": "the path's start", "is": "a minimum", "energy_eV": 0.0, "lengths_Å": {"H89–N112": 2.7, "N65–H89": 1.02, "N112–Si64": 1.82}}, {"state": "saddle 1", "is": "a saddle", "energy_eV": 1.02, "lengths_Å": {"H89–N112": 2.59, "N65–H89": 1.02, "N112–Si64": 1.92}, "angles_deg": {"N65–H89–N112": 82, "Si64–N112–H89": 61}, "imaginary_wavenumber_per_cm": 173, "bonded_neighbours_Å": {"Si64": "N65 1.67, N43 1.70, N55 1.71, N112 1.92, N111 2.06", "N65": "H89 1.02, Si64 1.67, Si47 1.71", "H89": "N65 1.02", "N112": "N113 1.31, N111 1.37, Si64 1.92"}, "bader_charges_e": {"Si64": 3.22, "N65": -2.06, "H89": 0.46, "N112": -0.43}, "gap_eV": {"r²SCAN+rVV10": 2.46, "HSE06-D3(BJ)": 3.46}, "dipole_e_Å": 0.27, "other_bonds_since_the_reactants": "Si64–N111 formed"}, {"state": "intermediate 1", "is": "a minimum", "energy_eV": -0.18, "lengths_Å": {"H89–N112": 3.38, "N65–H89": 1.02, "N112–Si64": 2.73}, "bonded_neighbours_Å": {"Si64": "N65 1.67, N43 1.68, N55 1.70, N111 1.78", "N65": "H89 1.02, Si64 1.67, Si47 1.71", "H89": "N65 1.02", "N112": "N113 1.29, N111 1.37"}, "bader_charges_e": {"Si64": 3.24, "N65": -2.06, "H89": 0.46, "N112": -0.1}, "gap_eV": {"r²SCAN+rVV10": 3.0, "HSE06-D3(BJ)": 3.91}, "dipole_e_Å": 0.09, "other_bonds_since_the_reactants": "Si64–N111 formed"}, {"state": "intermediate 2", "is": "a minimum", "energy_eV": 0.18, "lengths_Å": {"H89–N112": 2.24, "N65–H89": 1.02, "N112–Si64": 2.67}, "other_bonds_since_the_reactants": "Si64–N111 formed"}, {"state": "saddle 2", "is": "a saddle", "energy_eV": 3.16, "lengths_Å": {"H89–N112": 1.01, "N65–H89": 4.08, "N112–Si64": 4.8}, "angles_deg": {"N65–H89–N112": 87, "Si64–N112–H89": 98}, "imaginary_wavenumber_per_cm": 38, "bonded_neighbours_Å": {"Si64": "N65 1.60, N43 1.63, N55 1.67, Si47 2.56", "N65": "Si64 1.60, Si47 1.67", "H89": "N112 1.01", "N112": "H89 1.01, N111 1.32, N113 1.32"}, "bader_charges_e": {"Si64": 3.08, "N65": -2.28, "H89": 0.47, "N112": -0.28}, "gap_eV": {"r²SCAN+rVV10": 3.03, "HSE06-D3(BJ)": 3.91}, "dipole_e_Å": 0.03}, {"state": "intermediate 3", "is": "a minimum", "energy_eV": 2.98, "lengths_Å": {"H89–N112": 1.02, "N65–H89": 5.44, "N112–Si64": 5.88}}, {"state": "the path's end", "is": "a minimum", "lengths_Å": {"H89–N112": 1.02, "N65–H89": 6.64, "N112–Si64": 7.73}, "bonded_neighbours_Å": {"Si64": "N65 1.60, N43 1.63, N55 1.67, Si47 2.56", "N65": "Si64 1.60, Si47 1.68", "H89": "N112 1.02", "N112": "H89 1.02, N111 1.32, N113 1.32"}, "bader_charges_e": {"Si64": 3.08, "N65": -2.29, "H89": 0.48, "N112": -0.28}, "gap_eV": {"r²SCAN+rVV10": 2.99, "HSE06-D3(BJ)": 3.87}, "dipole_e_Å": -0.02}, {"state": "the surface after the step", "is": "a minimum", "bonded_neighbours_Å": {"Si64": "N65 1.60, N43 1.63, N55 1.67, Si47 2.56", "N65": "Si64 1.60, Si47 1.68"}, "bader_charges_e": {"Si64": 3.08, "N65": -2.29}, "gap_eV": {"r²SCAN+rVV10": 3.17, "HSE06-D3(BJ)": 4.03}, "band_edges_from_the_vacuum_eV": {"r²SCAN+rVV10": {"highest_filled": -5.2, "lowest_empty": -2.03}, "HSE06-D3(BJ)": {"highest_filled": -5.72, "lowest_empty": -1.68}}, "dipole_e_Å": 0.01}, {"state": "the leaving gas", "is": "a molecule of C₆H₅N₃", "lengths_Å": {"H89–N112": 1.01}, "bonded_neighbours_Å": {"H89": "N112 1.01", "N112": "H89 1.01, N111 1.32, N113 1.32"}, "bader_charges_e": {"H89": 0.46, "N112": -0.28}, "homo_lumo_gap_eV": {"r²SCAN+rVV10": 3.74, "HSE06-D3(BJ)": 4.47}}], "vibrations_at_its_top": {"method": "r²SCAN+rVV10, harmonic, with imaginary wavenumbers written as negative", "moving_atoms": "C6H6N4Si", "zero_point_energy_less_the_reactants_eV": -0.0, "wavenumbers_per_cm": [3569, 3406, 3188, 3184, 3158, 3154, 1651, 1592, 1527, 1481, 1473, 1422, 1343, 1325, 1259, 1230, 1200, 1184, 1169, 1163, 1143, 1019, 1006, 986, 969, 914, 872, 796, 793, 771, 748, 720, 693, 656, 638, 597, 551, 459, 446, 427, 385, 310, 290, 284, 235, 107, 82, 51, 40, 30, -51]}, "positions_Å": {"saddle 2": "N43 7.02 7.59 11.03; Si47 10.00 5.73 11.49; N55 8.96 8.85 12.36; Si64 8.17 7.39 12.17; N65 8.68 5.92 12.51; H89 8.50 4.64 16.38; C107 6.25 9.18 18.18; C108 6.34 9.55 16.81; C109 6.90 8.71 15.87; C110 7.36 7.46 16.33; N111 7.88 6.42 15.65; N112 8.11 5.55 16.60; N113 7.81 5.86 17.85; C114 7.30 7.11 17.71; C115 6.74 7.99 18.65; H116 5.80 9.89 18.87; H117 5.97 10.52 16.49; H118 7.01 9.00 14.83; H119 6.68 7.72 19.70", "the surface after the step": "N43 7.02 7.59 11.02; Si47 9.99 5.72 11.51; N55 8.96 8.87 12.37; Si64 8.17 7.41 12.16; N65 8.69 5.95 12.55"}, "notes_on_the_results": {"doubts": ["At saddle 2 none of the step's own bonds is clearly forming or breaking: each is either well beyond a bond's length or little changed by the unstable mode, in which H89 moves most. So it's either a very loose saddle or that of another motion on the way, such as a group's turning. Values that rest on it are this path's, and a better path may lie lower."]}}], "rates": {"about": "Rates are by transition-state theory, from each named method's energies on r²SCAN+rVV10's structures, with a value for each temperature. The spread is the range of the methods' logarithms. rev-vdW-DF2 and optB88-vdW are close kin, so their agreement shows little. Gases are ideal, with their translation, rigid rotation, symmetry number and spin. Calculated vibrations are r²SCAN+rVV10's harmonic ones, of the whole molecule and of the surface's light atoms that it engages. A small imaginary one counts as real, and any under 50 cm⁻¹ is raised to that. Every site is taken to cover 0.2 nm², to match the calculated one, to ignore its neighbours and to trap each molecule that strikes it while it's empty. Desorption follows from that by detailed balance. “At once” marks a constant over kT/h, about 10¹³ s⁻¹, where this theory fails and no spread is given. A reaction's rate is how fast an unreacted site is converted for good, if that were its only reaction. A layer's group that leaves as a molecule counts as lost only once it's in the gas. Tunnelling, other conformers and a weakly bound molecule's free gliding are left out, so the spread isn't the whole error. These are single steps on an ideal face, and not rates of growth.", "celsius": [150, 250, 350, 450], "reactions": [{"equation": "C₆H₄N₃* + H* → benzotriazole", "note": "Its path passes through a minimum at -0.18 eV in r²SCAN+rVV10, and its rate includes the wait there, with another state's vibrations standing in for that minimum's.", "vibrations": "calculated", "over_its_transition_state": {"log10_prefactor_per_second_at_250_C": 13.6, "arrhenius_activation_energy_eV_at_250_C": {"r²SCAN+rVV10": 3.18, "rev-vdW-DF2": 3.0, "optB88-vdW": 2.98, "HSE06-D3(BJ)": 3.24, "ωB97M-V": 3.19}, "log10_rate_constant_per_second": {"r²SCAN+rVV10": [-24.3, -17.1, -12.1, -8.6], "rev-vdW-DF2": [-22.1, -15.3, -10.7, -7.3], "optB88-vdW": [-21.9, -15.1, -10.5, -7.2], "HSE06-D3(BJ)": [-25.1, -17.7, -9.0], "ωB97M-V": [-24.5, -17.2, -12.3, -8.7]}}, "log10_reverse_rate_constant_per_second": {"r²SCAN+rVV10": ["at once"], "rev-vdW-DF2": [12.5], "optB88-vdW": ["at once", "at once", "at once", "at once"], "HSE06-D3(BJ)": ["at once", "at once", "at once"], "ωB97M-V": ["at once", "at once", "at once", "at once"]}, "desorption_of_its_by_product": {"log10_prefactor_per_second_at_250_C": 16.1, "arrhenius_activation_energy_eV_at_250_C": {"r²SCAN+rVV10": 0.38, "optB88-vdW": 0.43, "HSE06-D3(BJ)": 0.4, "ωB97M-V": 0.42}, "log10_rate_constant_per_second": {"r²SCAN+rVV10": ["at once"], "rev-vdW-DF2": [12.3, "at once", "at once", "at once"], "optB88-vdW": [10.9, 11.9], "HSE06-D3(BJ)": [11.3, 12.2, 12.8, "at once"], "ωB97M-V": [11.1, 12.0, 13.1]}}, "log10_rate_per_site_per_second": {"r²SCAN+rVV10": [-28.1, -19.4, -13.6, -9.5], "rev-vdW-DF2": [-24.3, -16.5, -11.4, -7.8], "optB88-vdW": [-27.7, -19.0, -13.2], "HSE06-D3(BJ)": [-30.2, -21.1, -15.0, -10.7], "ωB97M-V": [-30.6, -21.4, -15.2, -10.8]}}]}, "notes_on_the_results": {"doubts": ["The layer is crowded, in that its weakest molecule gains 0.5 eV less than a lone one in r²SCAN+rVV10. Any one molecule's loss can relieve that, so a fast loss may only thin the layer."]}, "run_times": ["r²SCAN+rVV10 relaxation, with the learned potential PET-MAD choosing the steps, 2 runs (131 to 145 atoms): 58 to 60 s each on 16 vCPUs (AMD EPYC).", "r²SCAN+rVV10 single point, with a search for lower electronic states, 10 runs (131 to 145 atoms): 62 to 177 s each on 16 vCPUs (AMD EPYC, Intel Xeon).", "search for the step's paths with the learned potential PET-MAD and D3(BJ) (145 atoms): 6,615 s on 32 vCPUs (Intel Xeon).", "r²SCAN+rVV10 search for saddles and their ends in the DFT code, with the learned potential PET-MAD choosing the steps (145 atoms): 3,434 s on 16 vCPUs (AMD EPYC).", "r²SCAN+rVV10 relaxation of a molecule in the DFT code, with the learned potential PET-MAD choosing the steps (14 atoms): 57 s on 8 vCPUs (AMD EPYC).", "r²SCAN+rVV10 single point of a molecule in the DFT code, with a search for lower electronic states (14 atoms): 60 s on 8 vCPUs (AMD EPYC).", "rev-vdW-DF2 single point of a molecule in the DFT code, with a search for lower electronic states (14 atoms): 27 s on 8 vCPUs (AMD EPYC).", "optB88-vdW single point of a molecule in the DFT code, with a search for lower electronic states (14 atoms): 29 s on 8 vCPUs (AMD EPYC).", "HSE06-D3(BJ) single point of a molecule in the DFT code, with a search for lower electronic states (14 atoms): 36 s on 8 vCPUs (AMD EPYC).", "ωB97M-V single point of a molecule in the DFT code, with a search for lower electronic states (14 atoms): 123 s on 8 vCPUs (AMD EPYC).", "rev-vdW-DF2 single point, with a search for lower electronic states (145 atoms): 137 s on 16 vCPUs (Intel Xeon).", "optB88-vdW single point, with a search for lower electronic states (145 atoms): 43 s on 16 vCPUs (AMD EPYC).", "HSE06-D3(BJ) single point, with a search for lower electronic states (145 atoms): 13 s on one H200.", "ωB97M-V single point, with a search for lower electronic states (145 atoms): 23 s on one H200.", "rev-vdW-DF2 single points on 5 structures in the DFT code, with a search for lower electronic states (145 atoms): 390 s on 16 vCPUs (Intel Xeon).", "optB88-vdW single points on 5 structures in the DFT code, with a search for lower electronic states (145 atoms): 146 s on 16 vCPUs (AMD EPYC).", "HSE06-D3(BJ) single points on 5 structures in the DFT code, with a search for lower electronic states (145 atoms): 53 s on one H200.", "ωB97M-V single points on 5 structures in the DFT code, with a search for lower electronic states (145 atoms): 115 s on one H200.", "r²SCAN+rVV10 force constants by finite differences in the DFT code, 9 runs (131 to 145 atoms): 79 to 695 s each on 16 vCPUs (AMD EPYC, Intel Xeon).", "r²SCAN+rVV10 force constants by finite differences in the DFT code (14 atoms): 515 s on 8 vCPUs (AMD EPYC)."]}